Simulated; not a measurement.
{"formula": "Al(HPO4)(H2PO4)·4H2O", "space_group": "P2_1", "property": "band gap", "method": {"name": "HSE06, without phonons or spin–orbit coupling, but for the values that name the coupling", "program": "dft"}, "notes": ["HSE06's band edges were sought on its k-mesh, at points where the ground state's bands lie at or near their edges, and where its own levels pointed to a narrower gap. So a place that symmetry doesn't fix is usually taken from those bands, and is only rough.", "Coordinates of k are in the reciprocal axes of the conventional cell."], "structure": {"cell": {"a": 7.23, "b": 7.409, "c": 8.324, "beta": 106.36}, "sites": [["Al", "2a", 0.0008, 0.0004, 0.2481], ["H", "2a", 0.014, 0.0026, 0.7478], ["H", "2a", 0.1882, 0.7227, 0.2033], ["H", "2a", 0.1891, 0.774, 0.7025], ["H", "2a", 0.284, 0.8929, 0.1389], ["H", "2a", 0.284, 0.6038, 0.6388], ["H", "2a", 0.3588, 0.5026, 0.4187], ["H", "2a", 0.3702, 0.9968, 0.9214], ["H", "2a", 0.4396, 0.1763, 0.1418], ["H", "2a", 0.4399, 0.323, 0.6421], ["H", "2a", 0.4325, 0.4472, 0.9479], ["H", "2a", 0.44, 0.0525, 0.4527], ["P", "2a", 0.189, 0.164, 0.6143], ["P", "2a", 0.1909, 0.3407, 0.1175], ["O", "2a", 0.0508, 0.3169, 0.6143], ["O", "2a", 0.054, 0.1849, 0.1161], ["O", "2a", 0.157, 0.0052, 0.727], ["O", "2a", 0.1598, 0.4976, 0.2281], ["O", "2a", 0.1811, 0.0999, 0.4393], ["O", "2a", 0.1807, 0.4004, 0.9395], ["O", "2a", 0.2031, 0.6425, 0.7107], ["O", "2a", 0.2038, 0.8551, 0.2112], ["O", "2a", 0.4039, 0.217, 0.702], ["O", "2a", 0.4066, 0.2834, 0.2014], ["O", "2a", 0.4295, 0.5094, 0.5378], ["O", "2a", 0.4354, 0.9881, 0.0405]], "relaxed_in": "r²SCAN+rVV10", "starting_structure": "a guess, made by putting other elements into another crystal's structure, and relaxing or resizing it with learned potentials"}, "values": {"band_gap_eV": 7.67, "gap_type": "indirect, but nearly direct", "valence_top_at": "near k = (0, 0.4, 0)", "conduction_bottom_at": "Γ", "least_direct_gap_eV": 7.69, "least_direct_gap_at": "Γ", "band_gap_with_spin_orbit_eV": 7.67}, "ground_state": {"method": "r²SCAN+rVV10", "program": "dft", "energy_above_hull_meV_per_atom": 0, "band_gap_eV": 6.33, "magnetic_order": "none"}, "notes_on_the_results": {"notes": ["Spin–orbit coupling doesn't change the gap in r²SCAN on this structure, and so is taken not to change HSE06's."], "on_the_method": {"known_error": "In our tests on 19 crystals other than halides to which it gave over 6 eV, HSE06 missed the measured gap, mostly an edge of absorption, by 0.65 eV on average, and was usually too narrow."}}, "run_times": {"this_property": ["HSE06 single point with band energies (52 atoms, 18 k-points, bands at 7 k-points): 76 s on 16 vCPUs (Intel Xeon).", "r²SCAN single point, 2 runs (52 atoms): 15 s (24 k-points) and 40 s (100 k-points) on 16 vCPUs (Intel Xeon).", "r²SCAN single point with band energies, 2 runs (52 atoms, 24 k-points): 26 s (bands at 20 k-points) and 58 s (bands at 74 k-points) on 16 vCPUs (Intel Xeon).", "r²SCAN+SOC single point with band energies (52 atoms, 24 k-points, with a search for the band edges over many further k-points): 2.5 min on 16 vCPUs (Intel Xeon).", "Together these used 98 vCPU-minutes.", "Of these, the runs added for a study of the band edges with spin–orbit coupling (methods run: r²SCAN, r²SCAN+SOC) used 78 vCPU-minutes.", "A calculation may also rest on runs that weren't added for it."]}}